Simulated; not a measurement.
{"formula": "C14H14Zr", "space_group": "Cc", "property": "refractive index and optical absorption", "method": {"name": "r²SCAN+rVV10 by independent particles, moved to HSE06's gap, without excitons, local fields, phonons or spin–orbit coupling", "program": "dft", "known_error": "In our tests on three crystals of molecules or rare-gas atoms the refractive index was 6 to 9% too high, partly because their relaxed cells are denser than the measured ones."}, "notes": ["The onsets rest on HSE06's gap, which is too narrow in such crystals, and leave out excitons, which lower a real edge and so take back much of that error, or reverse it. In our two tests, that gap lay 0.3 and 0.4 eV above the measured edge of absorption.", "Coordinates of k are in the reciprocal axes of the conventional cell.", "The remaining notes are on the crystal's structure and ground state.", "In a crystal of molecules, the gap in r²SCAN+rVV10 was typically 35 to 45% narrower than by G₀W₀ in our tests."], "values": {"refractive_index_at_long_wavelengths": 1.89, "electronic_permittivity": 3.58, "refractive_index_at_589_nm": 1.95, "refractive_index_at_589_nm_by_polarisation": {"at 44° from c": 1.88, "along b": 1.96, "at 42° from a": 1.99}, "birefringence_at_long_wavelengths": 0.101, "birefringence_at_589_nm": 0.114, "abbe_number": 24, "onset_of_direct_absorption_at_1_per_μm_eV": 4.38, "onset_above_band_gap_eV": 0.07, "onset_of_direct_absorption_at_10_per_μm_eV": 4.58, "direct_absorption_at_589_nm_per_μm": 0, "efficiency_of_an_ideal_solar_cell_0.5_μm_thick_by_direct_absorption_percent": 0.0}, "structure": {"cell": {"a": 12.1, "b": 9.104, "c": 9.814, "beta": 92.13}, "sites": [["Zr", "4a", 0.0012, 0.226, -0.0021], ["C", "4a", 0.0411, 0.4822, 0.0772], ["C", "4a", 0.0523, 0.3036, 0.2418], ["C", "4a", 0.089, 0.0029, 0.085], ["C", "4a", 0.115, 0.3906, 0.1541], ["C", "4a", 0.133, 0.2991, 0.8319], ["C", "4a", 0.1514, 0.0706, 0.9848], ["C", "4a", 0.1669, 0.1705, 0.9004], ["C", "4a", 0.2954, 0.317, 0.4736], ["C", "4a", 0.3224, 0.2214, 0.3657], ["C", "4a", 0.3464, 0.454, 0.4508], ["C", "4a", 0.3886, 0.3003, 0.2755], ["C", "4a", 0.4041, 0.4438, 0.3279], ["C", "4a", 0.4328, 0.0484, 0.6185], ["C", "4a", 0.4393, 0.1601, 0.719], ["H", "4a", 0.0484, 0.0997, 0.5554], ["H", "4a", 0.0634, 0.4396, 0.5001], ["H", "4a", 0.0854, 0.223, 0.313], ["H", "4a", 0.1095, 0.2878, 0.7246], ["H", "4a", 0.1259, -0.0015, 0.1878], ["H", "4a", 0.1801, 0.3987, 0.8529], ["H", "4a", 0.2039, 0.3873, 0.1481], ["H", "4a", 0.2466, 0.2887, 0.5599], ["H", "4a", 0.297, 0.1081, 0.3544], ["H", "4a", 0.3424, 0.4504, 0.0155], ["H", "4a", 0.3575, -0.0019, 0.5781], ["H", "4a", 0.3701, 0.2078, 0.7698], ["H", "4a", 0.4222, 0.2563, 0.1836], ["H", "4a", 0.4514, 0.4703, 0.7816]], "relaxed_in": "r²SCAN+rVV10", "starting_structure": "a measured one from the Crystallography Open Database"}, "ground_state": {"method": "r²SCAN+rVV10", "program": "dft", "energy_above_hull_meV_per_atom": 211, "magnetic_order": "none"}, "notes_on_the_results": {"notes": ["Every transition is moved up by 0.71 eV, which makes the least direct gap 4.31 eV, as in HSE06. That is also its band gap.", "The transition across r²SCAN+rVV10's least direct gap, at a point near k = (0, 0.2, 0), is weak: its Kane energy 2|p|²/m is 0.05 eV, as a mean over polarisations. The first transition at that point whose mean Kane energy is 1 eV or more lies 1.19 eV higher.", "The polarisations' onsets lie close together: their spread, from where one reaches 1 per μm to where all do, is 0.05 eV.", "Up to 11 eV, the mean ε₂, smoothed by 0.1 eV, has peaks of 1.8 at 4.9 eV, 4.0 at 5.5 eV, 5.2 at 6.1 eV and 6.2 at 7.0 eV."]}, "run_times": {"this_property": ["HSE06 single point with band energies (58 atoms, 12 k-points, bands at 5 k-points): 49 s on 16 vCPUs (AMD EPYC).", "r²SCAN+rVV10 single point with independent-particle optics (58 atoms, 36 k-points, 18-point k-mesh for the optics, 227 bands, k·p interpolation between the k-points): 49 s on 16 vCPUs (AMD EPYC).", "r²SCAN+rVV10 single point with independent-particle optics (58 atoms, 36 k-points, 1 k-point for the optics, 96 empty bands): 43 s on 16 vCPUs (AMD EPYC).", "Together these used 38 vCPU-minutes."]}}